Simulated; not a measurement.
{"formula": "Fr3Fe2Cl9", "space_group": "P6_3/mmc", "property": "phonon spectrum", "method": {"name": "harmonic phonons by finite displacements in r²SCAN+U+rVV10", "program": "The DFT code for the forces and phonopy 4.13 for the interpolation, with our own scripts for the force constants and sums", "known_error": "In our tests of r²SCAN on magnetic insulators, mostly with a U, the highest optical frequency at Γ, without any longitudinal shift, was typically 1% from the measured one and at worst 35% (17 crystals), and the entropy, which lacks the spins' part, up to 22% too low (4)."}, "notes": ["The force constants are from frozen waves at 6 distinct wavevectors, on a superlattice that is at least 14 Å across.", "Its magnetic state has less symmetry than its space group, as has any distortion that comes with it, which can split modes, and where it makes two kinds of one named point, the softer is listed.", "The LO–TO splitting is from Born charges and ε∞ found by perturbation theory with PBEsol+U, on the crystal as relaxed in PBEsol+U, with a U of 3.5 eV on Fe, so the longitudinal modes and the highest frequency are less sure than the rest.", "The optical frequencies at Γ are without the shift of the longitudinal modes.", "The sums over the modes are given whether or not the crystal survives to each temperature, and leave out anharmonicity, thermal expansion and the spins' part.", "An instability between the calculated wavevectors could be missed, as could a weak one to a uniform strain.", "The Debye temperature is that of a Debye spectrum with the same mean frequency, and can lie far from the usual one, which rests on the sound waves.", "The dispersion's lines are in the reciprocal axes of the conventional cell, and run from Γ up to the wave that doubles the primitive cell. A point with * is interpolated, which is least sure for the lowest branches, and can make a real mode imaginary. At ζ = 0 the longitudinal modes have their shift for that direction. The moments make some equivalent directions unlike. Each line is only one of those, and its indices don't say which.", "The vibrations are calculated without spin–orbit coupling, which can shift them with such heavy atoms.", "The remaining notes are on the crystal's structure and ground state.", "Nearly all the compounds of Fr from which the hull is built are copies of like elements' compounds, so a missing competing phase is likelier than usual.", "In our tests on five chlorides and bromides, the gap in r²SCAN with a U was up to 1.5 eV too narrow.", "r²SCAN+U+rVV10 can choose the wrong magnetic order, or give one to a crystal that really has none."], "values": {"has_imaginary_modes": false, "highest_frequency_cm-1": 334, "optical_frequencies_at_gamma_cm-1": [20, 21, 28, 28, 35, 37, 37, 42, 43, 44, 44, 44, 44, 46, 46, 65, 67, 69, 69, 69, 70, 70, 70, 72, 72, 79, 82, 95, 97, 97, 99, 100, 100, 101, 101, 103, 103, 124, 125, 128, 129, 140, 140, 142, 142, 143, 143, 145, 145, 167, 172, 173, 174, 174, 174, 183, 183, 184, 184, 186, 187, 189, 189, 189, 189, 221, 247, 256, 257, 292, 292, 298, 298, 303, 303, 305, 310, 310, 323, 329, 330], "highest_longitudinal_frequency_at_gamma_cm-1": 333, "frequencies_at_zone_boundary_cm-1": {"A": [12, 12, 12, 12, 23, 23, 33, 33, 34, 34, 42, 42, 44, 44, 44, 44, 47, 47, 69, 69, 69, 69, 70, 70, 71, 71, 71, 71, 80, 80, 97, 97, 98, 98, 98, 98, 103, 103, 103, 103, 124, 124, 128, 128, 140, 140, 141, 141, 145, 145, 145, 145, 173, 173, 173, 173, 175, 175, 183, 183, 183, 183, 187, 187, 189, 189, 189, 189, 247, 247, 256, 256, 294, 294, 294, 294, 308, 308, 308, 308, 322, 322, 329, 329], "M": [27, 29, 34, 34, 34, 36, 39, 40, 40, 40, 41, 41, 44, 45, 47, 48, 55, 55, 62, 62, 68, 68, 68, 69, 71, 72, 78, 78, 86, 86, 97, 98, 98, 102, 102, 103, 103, 103, 104, 108, 126, 127, 127, 127, 138, 141, 141, 142, 142, 145, 148, 149, 167, 169, 173, 174, 182, 182, 183, 184, 184, 185, 186, 187, 189, 189, 195, 195, 216, 221, 251, 251, 291, 298, 298, 300, 303, 305, 309, 314, 319, 320, 322, 334], "L": [29, 29, 32, 32, 37, 37, 39, 39, 41, 41, 41, 41, 44, 44, 47, 47, 55, 55, 63, 63, 68, 68, 68, 68, 71, 71, 78, 78, 86, 86, 99, 99, 99, 99, 100, 100, 104, 104, 106, 106, 126, 126, 127, 127, 139, 139, 142, 142, 144, 144, 148, 148, 168, 168, 173, 173, 182, 182, 183, 183, 184, 184, 187, 187, 189, 189, 195, 195, 218, 218, 251, 251, 294, 294, 302, 302, 304, 304, 307, 307, 321, 321, 329, 329]}, "dispersion_cm-1": {"(ζ, 0, 0)": {"ζ = 0": [0, 0, 0, 20, 21, 28, 28, 35, 37, 37, 42, 43, 44, 44, 44, 45, 46, 46, 65, 67, 69, 69, 69, 70, 70, 72, 72, 79, 80, 82, 95, 97, 97, 99, 100, 100, 101, 101, 103, 104, 124, 125, 128, 129, 140, 140, 142, 142, 143, 143, 145, 145, 167, 172, 173, 174, 174, 181, 183, 183, 184, 184, 186, 187, 189, 189, 189, 189, 221, 247, 256, 257, 292, 292, 298, 298, 303, 303, 305, 310, 323, 329, 330, 333], "ζ = 1/4*": [17, 17, 27, 29, 31, 33, 35, 38, 39, 41, 41, 43, 44, 44, 45, 46, 46, 48, 63, 64, 68, 69, 70, 70, 72, 74, 76, 76, 83, 85, 97, 97, 97, 101, 101, 101, 102, 102, 103, 106, 125, 126, 126, 128, 139, 140, 142, 142, 143, 145, 145, 147, 167, 172, 172, 174, 178, 183, 183, 184, 184, 184, 186, 186, 189, 189, 192, 192, 218, 233, 254, 254, 292, 295, 298, 302, 303, 304, 310, 312, 318, 324, 325, 334], "ζ = 1/2": [27, 29, 34, 34, 34, 36, 39, 40, 40, 40, 41, 41, 44, 45, 47, 48, 55, 55, 62, 62, 68, 68, 68, 69, 71, 72, 78, 78, 86, 86, 97, 98, 98, 102, 102, 103, 103, 103, 104, 108, 126, 127, 127, 127, 138, 141, 141, 142, 142, 145, 148, 149, 167, 169, 173, 174, 182, 182, 183, 184, 184, 185, 186, 187, 189, 189, 195, 195, 216, 221, 251, 251, 291, 298, 298, 300, 303, 305, 309, 314, 319, 320, 322, 334]}, "(ζ, ζ, 0)": {"ζ = 0": [0, 0, 0, 20, 21, 28, 28, 35, 37, 37, 42, 43, 44, 44, 44, 45, 46, 46, 65, 67, 69, 69, 69, 70, 70, 72, 72, 79, 80, 82, 95, 97, 97, 99, 100, 100, 101, 101, 103, 104, 124, 125, 128, 129, 140, 140, 142, 142, 143, 143, 145, 145, 167, 172, 173, 174, 174, 181, 183, 183, 184, 184, 186, 187, 189, 189, 189, 189, 221, 247, 256, 257, 292, 292, 298, 298, 303, 303, 305, 310, 323, 329, 330, 333], "ζ = 1/3*": [33, 34, 34, 37, 38, 40, 40, 40, 40, 42, 42, 42, 44, 44, 44, 45, 54, 54, 62, 62, 67, 68, 69, 69, 73, 73, 78, 78, 87, 87, 95, 98, 100, 100, 104, 104, 104, 104, 105, 107, 126, 126, 128, 128, 139, 141, 141, 142, 144, 146, 147, 147, 168, 168, 173, 176, 180, 180, 183, 183, 183, 184, 186, 186, 190, 190, 196, 196, 217, 217, 250, 250, 295, 295, 297, 303, 303, 311, 311, 313, 314, 321, 321, 329], "ζ = 1/2": [27, 29, 34, 34, 34, 36, 39, 40, 40, 40, 41, 41, 44, 45, 47, 48, 55, 55, 62, 62, 68, 68, 68, 69, 71, 72, 78, 78, 86, 86, 97, 98, 98, 102, 102, 103, 103, 103, 104, 108, 126, 127, 127, 127, 138, 141, 141, 142, 142, 145, 148, 149, 167, 169, 173, 174, 182, 182, 183, 184, 184, 185, 186, 187, 189, 189, 195, 195, 216, 221, 251, 251, 291, 298, 298, 300, 303, 305, 309, 314, 319, 320, 322, 334]}, "(0, 0, ζ)": {"ζ = 0": [0, 0, 0, 20, 21, 28, 28, 35, 37, 37, 42, 43, 44, 44, 44, 44, 46, 48, 67, 69, 69, 69, 69, 70, 70, 72, 72, 73, 79, 82, 95, 97, 97, 99, 100, 100, 101, 101, 103, 103, 124, 125, 128, 129, 140, 140, 142, 142, 143, 143, 145, 145, 172, 173, 174, 174, 174, 176, 183, 183, 184, 184, 186, 187, 189, 189, 189, 189, 244, 247, 256, 257, 292, 292, 298, 298, 303, 303, 310, 310, 321, 323, 329, 330], "ζ = 1/4*": [6, 6, 12, 17, 18, 30, 30, 32, 36, 36, 42, 42, 44, 44, 44, 44, 47, 48, 68, 69, 69, 69, 69, 70, 70, 72, 72, 72, 79, 82, 96, 97, 97, 98, 99, 99, 102, 102, 103, 103, 124, 124, 128, 129, 140, 140, 141, 142, 144, 144, 145, 145, 173, 173, 174, 174, 174, 176, 183, 183, 183, 183, 186, 187, 189, 189, 189, 189, 245, 247, 256, 257, 292, 293, 297, 297, 305, 305, 309, 309, 321, 323, 329, 330], "ζ = 1/2": [12, 12, 12, 12, 23, 23, 33, 33, 34, 34, 42, 42, 44, 44, 44, 44, 47, 47, 69, 69, 69, 69, 70, 70, 71, 71, 71, 71, 80, 80, 97, 97, 98, 98, 98, 98, 103, 103, 103, 103, 124, 124, 128, 128, 140, 140, 141, 141, 145, 145, 145, 145, 173, 173, 173, 173, 175, 175, 183, 183, 183, 183, 187, 187, 189, 189, 189, 189, 247, 247, 256, 256, 294, 294, 294, 294, 308, 308, 308, 308, 322, 322, 329, 329]}}, "density_of_states": {"bin_width_cm-1": 20, "percent_of_modes": [1, 9, 12, 12, 7, 8, 6, 8, 5, 14, 1, 1, 2, 0, 4, 6, 4]}, "mean_frequency_cm-1": 141, "mean_frequency_by_element_cm-1": {"Fr": 45, "Fe": 189, "Cl": 162}, "debye_temperature_of_the_mean_frequency_K": 270, "widest_gap_cm-1": 34, "branch_groups": [{"branches": 18, "range_cm-1": [0, 55], "kinetic_energy_percent": {"Fr": 86}}, {"branches": 12, "range_cm-1": [62, 87], "kinetic_energy_percent": {"Cl": 60, "Fe": 21, "Fr": 19}}, {"branches": 10, "range_cm-1": [95, 108], "kinetic_energy_percent": {"Cl": 89}}, {"branches": 4, "range_cm-1": [124, 129], "kinetic_energy_percent": {"Cl": 87, "Fe": 11}}, {"branches": 8, "range_cm-1": [138, 149], "kinetic_energy_percent": {"Cl": 99}}, {"branches": 16, "range_cm-1": [167, 196], "kinetic_energy_percent": {"Cl": 87, "Fe": 13}}, {"branches": 4, "range_cm-1": [216, 257], "kinetic_energy_percent": {"Cl": 78, "Fe": 22}}, {"branches": 12, "range_cm-1": [291, 334], "kinetic_energy_percent": {"Cl": 64, "Fe": 36}}], "zero_point_energy_meV_per_atom": 26.2, "vibrational_free_energy_meV_per_atom": {"50 K": 25, "100 K": 18, "200 K": -9, "298 K": -46, "600 K": -204, "1000 K": -473}, "vibrational_entropy_J_per_K_mol_atoms": {"50 K": 8.0, "100 K": 17.8, "200 K": 31.9, "298 K": 41.1, "600 K": 58.1, "1000 K": 70.7}, "isochoric_heat_capacity_J_per_K_mol_atoms": {"50 K": 10.8, "100 K": 17.6, "200 K": 22.4, "298 K": 23.7, "600 K": 24.6, "1000 K": 24.8}, "isochoric_specific_heat_at_298_K_J_per_g_K": 0.302, "mean_on_site_force_constant_N_per_m": {"Fr": 30, "Fe": 153, "Cl": 67}, "rms_displacement_along_one_axis_at_298_K_Å": {"Fr": 0.154, "Fe": 0.139, "Cl": 0.151}, "rms_displacement_along_one_axis_at_0_K_Å": {"Fr": 0.044, "Fe": 0.051, "Cl": 0.063}, "rms_displacement_by_axis_at_298_K_Å": {"Fr": {"c": 0.158, "perpendicular to c": 0.152}, "Fe": {"c": 0.13, "perpendicular to c": 0.143}, "Cl": {"c": 0.15, "perpendicular to c": 0.152}}}, "structure": {"cell": {"a": 7.315, "c": 17.847}, "sites": [["Fr", "2b", 0, 0, 0.25], ["Fr", "4f", "1/3", "2/3", 0.0833], ["Fe", "4f", "1/3", "2/3", 0.6549], ["Cl", "6h", 0.5181, 0.0362, 0.25], ["Cl", "12k", 0.1771, 0.3542, 0.5899]], "relaxed_in": "r²SCAN+U+rVV10 (U = 2.5 eV on Fe)", "starting_structure": "a guess, made by putting other elements into another crystal's structure, with its cell estimated from like compounds, by learned potentials and a fit to DFT's volumes"}, "ground_state": {"method": "r²SCAN+U+rVV10", "program": "dft", "energy_above_hull_meV_per_atom": 0, "magnetic_order": "antiferromagnetic"}, "notes_on_the_results": {"notes": ["The zone's boundary is listed only where a wave doubles the cell. The softest mode there has 62% of its kinetic energy on Fr and 28% on Cl, and moves the atoms mostly perpendicular to c.", "The forces are those of its calculated antiferromagnetic order at 0 K.", "The remaining notes are on the crystal's structure and ground state.", "An estimate puts this formula's other structure higher. It rests on a stored DFT result in the DFT code's r²SCAN+U, shifted by a fit to the scale of the DFT code's r²SCAN+U+rVV10. Only the shift depends on a structure that a learned potential relaxed."]}, "run_times": {"this_property": ["r²SCAN+U+rVV10 single point (56 atoms, 32 k-points, spin-polarised): 7.9 min on 16 vCPUs (AMD EPYC).", "r²SCAN+U+rVV10 single point, 109 runs (spin-polarised): from 6.7 min (56 atoms, 32 k-points) to 57 min (112 atoms, 16 k-points) on 32 vCPUs, summing to 41 h.", "PBEsol+U single point, 2 runs (56 atoms, spin-polarised): 33 s (8 k-points) and 98 s (30 k-points) on 16 vCPUs (AMD EPYC).", "PBEsol+U relaxation (56 atoms, 8 k-points, spin-polarised, 7 steps): 3.2 min on 16 vCPUs (AMD EPYC).", "PBEsol+U single point with band energies (56 atoms, 30 k-points, bands at 27 k-points, spin-polarised): 2.0 min on 32 vCPUs (AMD EPYC).", "PBEsol+U single point with band energies (56 atoms, 30 k-points, bands at 4 k-points, spin-polarised): 89 s on 16 vCPUs (AMD EPYC).", "PBEsol+U DFPT permittivity and Born charges with their ground state (56 atoms, 12 k-points, 48-point k-mesh for the field's response in a reduced basis, spin-polarised): 47 min on 32 vCPUs (Intel Xeon).", "phonopy, phonon spectrum and thermal properties from given force constants (28 atoms): 7 s on 4 vCPUs (AMD EPYC).", "phonopy, phonon density of states from given force constants (28 atoms): 3 s on 4 vCPUs (AMD EPYC).", "phonopy, phonon dispersion from given force constants (28 atoms): 2 s on 4 vCPUs (AMD EPYC).", "Together these used 1335 vCPU-hours."]}}